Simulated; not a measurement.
{"formula": "SrCr2O7", "space_group": "P4_2/nmc", "property": "electric field gradients and quadrupole couplings", "method": {"name": "r²SCAN", "program": "dft", "known_error": "In our tests on 74 crystals, 83 quadrupole couplings of various elements lay typically 10% from the measured ones, and within 25% four times in five, though small ones can be far off."}, "notes": ["The gradients are for atoms at rest. Vzz is the tensor's principal value of largest size. A coupling is the size of eQVzz/h, for the isotope's tabulated quadrupole moment Q (Stone, IAEA, INDC(NDS)-0833, 2021). A site's number counts its element's sites in the structure's order.", "The remaining notes are on the crystal's structure and ground state.", "In a chromate or an alkali metal's vanadate, the gap in r²SCAN can be too wide, as four were by 15 to 23% in our tests."], "caution": "Some of these results are doubtful; see the notes after them.", "values": {"sites": {"Sr": {"Vzz_1e21_V_per_m2": 6.04, "asymmetry": 0.13, "isotope": "87Sr", "quadrupole_coupling_size_MHz": 44.5, "highest_NQR_line_MHz": 7.41}, "Cr1": {"Vzz_1e21_V_per_m2": 3.51, "asymmetry": 0.04, "isotope": "53Cr", "quadrupole_coupling_size_MHz": 12.7, "highest_NQR_line_MHz": 6.37}, "Cr2": {"Vzz_1e21_V_per_m2": 2.96, "asymmetry": 0.54, "isotope": "53Cr", "quadrupole_coupling_size_MHz": 10.7, "highest_NQR_line_MHz": 5.62}, "O1": {"Vzz_1e21_V_per_m2": 7.09, "asymmetry": 0.24, "Vzz_axis": "at right angles to c", "isotope": "17O", "quadrupole_coupling_size_MHz": 4.39, "highest_NQR_line_MHz": 1.3}, "O2": {"Vzz_1e21_V_per_m2": 5.43, "asymmetry": 0.85, "Vzz_axis": "at right angles to c", "isotope": "17O", "quadrupole_coupling_size_MHz": 3.36, "highest_NQR_line_MHz": 0.911}, "O3": {"Vzz_1e21_V_per_m2": -3.87, "asymmetry": 0.96, "Vzz_axis": "at right angles to c", "isotope": "17O", "quadrupole_coupling_size_MHz": 2.4, "highest_NQR_line_MHz": 0.638}, "O4": {"Vzz_1e21_V_per_m2": -4.51, "asymmetry": 0.67, "Vzz_axis": "at right angles to c", "isotope": "17O", "quadrupole_coupling_size_MHz": 2.79, "highest_NQR_line_MHz": 0.78}, "O5": {"Vzz_1e21_V_per_m2": -4.0, "asymmetry": 0.51, "Vzz_axis": "at 84° to its shortest bond (to Cr)", "isotope": "17O", "quadrupole_coupling_size_MHz": 2.47, "highest_NQR_line_MHz": 0.71}, "O6": {"Vzz_1e21_V_per_m2": -4.6, "asymmetry": 0.53, "Vzz_axis": "at 87° to its shortest bond (to Cr)", "isotope": "17O", "quadrupole_coupling_size_MHz": 2.85, "highest_NQR_line_MHz": 0.814}}}, "structure": {"origin_choice": 2, "cell": {"a": 11.153, "c": 9.598}, "sites": [["Sr", "8f", 0.0509, 0.9491, 0.25], ["Cr", "8g", 0.25, 0.1115, 0.517], ["Cr", "8g", 0.25, 0.6005, 0.9471], ["O", "4c", 0.75, 0.25, 0.1064], ["O", "4d", 0.25, 0.25, 0.4302], ["O", "8g", 0.25, 0.0059, 0.3988], ["O", "8g", 0.25, 0.5983, 0.1172], ["O", "16h", 0.0356, 0.6319, 0.6101], ["O", "16h", 0.1053, 0.1336, 0.1134]], "relaxed_in": "r²SCAN", "starting_structure": "a measured one from the Crystallography Open Database"}, "ground_state": {"method": "r²SCAN", "program": "dft", "energy_above_hull_meV_per_atom": 0, "magnetic_order": "none"}, "notes_on_the_results": {"notes": ["By Löwdin's projections, O1's p orbital along the axis of Vzz holds 1.50 electrons, and the two across it 1.66 each on average; O2's p orbital along the axis of Vzz holds 1.51 electrons, and the two across it 1.64 each on average; O6's p orbital along the axis of Vzz holds 1.63 electrons, and the two across it 1.50 each on average. These counts move charge from anions to cations, so they compare only between sites with like neighbours, and to about 0.03 electron. In our tests an imbalance of under 0.2 electron followed the gradient poorly.", "Where the asymmetry is near 1, Vzz's sign and axis say little."]}, "run_times": {"this_property": ["r²SCAN single point with electric field gradients (80 atoms, 36 k-points): 46 s on 16 vCPUs (AMD EPYC).", "r²SCAN single point (80 atoms, 36 k-points): 84 s on 16 vCPUs (AMD EPYC).", "Together these used 35 vCPU-minutes."]}}